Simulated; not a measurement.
{"formula": "Na2SrI4", "space_group": "Imma", "property": "orbital make-up of the electronic states", "method": {"name": "r²SCAN+rVV10, with Löwdin's projections of the states", "program": "our DFT code", "known_error": "In our tests on 61 crystals, our DFT code and VASP agreed within 0.05 eV on a centre and 1 point on a share nine times in ten, but another choice of orbitals often changes a share by 10 to 60% of itself, and typically moves a centre by 0.1 eV, or by 0.3 for an early metal's d and 0.7 for a metal's p."}, "notes": ["Our DFT code projects the states on free atoms' orbitals, made orthogonal by Löwdin's method, and our own script averages over energy, so counts and shares are approximate.", "A shell's centre is the mean energy of the middle 80% of its filled states, over all its element's atoms, and its marks are the means around their 10% and 90% points. Its count includes its share of the bonds, so a formally empty shell has one too.", "Energies are from the valence-band top, and states are counted down to −17 eV. A shell may have gaps between its marks, so its centre is a mean and needn't be a level. Weight in a distant band can pull a mark far out, and the centre too.", "The shares of the highest filled and the lowest empty state are means over any states that are degenerate with them. Those within 0.3 eV can differ, since a flatter band nearby can outweigh that state.", "The empty d shell of Sr is projected on for the shares, and not for the counts.", "The d shell of Sr is wide enough to take in part of the neighbours' states, so its weight in the filled states can be too high.", "These states are calculated without spin–orbit coupling, which would split I 5p.", "The remaining notes are on the crystal's structure and ground state.", "The gap of a halide in r²SCAN+rVV10 is typically 25 to 35% too narrow, by our tests.", "With spin–orbit coupling a gap in r²SCAN+rVV10 is usually too narrow, so it needn't be nearer the real one than the gap without."], "caution": "Some of these results are doubtful; see the notes after them.", "values": {"filled_shells": {"I 5p": {"electrons_per_atom": 5.7, "centre_eV": -0.94, "lower_mark_eV": -1.8, "upper_mark_eV": -0.3}}, "shares_within_0.3_eV_of_the_valence_band_top_percent": {"I 5p": 98, "Sr 4d": 1, "the rest": 1}, "shares_within_0.3_eV_of_the_conduction_band_bottom_percent": {"Sr 4d": 28, "I 5p": 3, "the rest": 69}, "shares_of_the_highest_filled_state_percent": {"I 5p": 99, "the rest": 1}, "shares_of_the_lowest_empty_state_percent": {"the rest": 99}}, "structure": {"cell": {"a": 9.239, "b": 9.67, "c": 13.109}, "sites": [["Na", "4c", 0.25, 0.25, 0.25], ["Na", "4e", 0, 0.25, 0.6439], ["Sr", "4a", 0, 0, 0], ["I", "8h", 0, 0.0237, 0.2472], ["I", "8i", 0.2416, 0.25, 0.0027]], "relaxed_in": "r²SCAN+rVV10", "starting_structure": "a calculated one from the Alexandria database"}, "ground_state": {"method": "r²SCAN+rVV10", "program": "our DFT code", "energy_above_hull_meV_per_atom": 40, "magnetic_order": "none"}, "notes_on_the_results": {"notes": ["The rest of the states lies in shells that aren't named, such as most elements' outer s, or in no orbital, as between the atoms. At the conduction-band bottom it is so large that the named shells are a poor description. Most metals' empty p shells aren't projected on, so their neighbours' counts and shares take in part of that weight."]}, "run_times": {"this_property": ["Our DFT code, r²SCAN+rVV10 single point with density of states, 2 runs (14 atoms, 4×4×4 k-mesh, 9×9×9 k-mesh for the density of states): 1.7 to 1.9 min each on 16 vCPUs (Intel Xeon).", "Of these, the runs added for the analysis of the shells (methods run: r²SCAN+rVV10) used 27 vCPU-minutes.", "Of these, the runs added for the analysis of the band edges (methods run: r²SCAN+rVV10) used 31 vCPU-minutes.", "A calculation may also rest on runs that weren't added for it."]}}